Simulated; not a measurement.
{"formula": "YScS3", "space_group": "Pnma", "property": "lattice thermal conductivity", "of": {"temperature_K": 300}, "method": {"name": "the phonons' Boltzmann equation with three-phonon, four-phonon and isotope scattering, and wave-like tunnelling between branches, on forces from r²SCAN", "program": "The DFT code, phono3py 4.13 and FourPhonon 1.3, with our own scripts for the force constants", "known_error": "In our test of r²SCAN near 300 K on 44 crystals that are bonded in three dimensions, it lay typically 13% above single crystals' measured values and 50% above polycrystals', and one in ten was off by a factor of 2."}, "notes": ["The crystal is taken as perfectly ordered, and any mixing of its elements on one kind of site, as in a solid solution, would usually lower the conductivity, and greatly if their masses differ widely.", "The conductivity is a mean over directions, for the perfect lattice as it is at 0 K, whether or not that survives to this temperature.", "The force constants were fitted to the forces in 70 randomly displaced supercells, with Born charges found by perturbation theory with r²SCAN.", "The strongest bonds set the cubic forces' share, which says little of a loosely held atom.", "The carriers' medians are weighted by the heat that each mode carries, and that of the free path needn't be the product of the other two. These medians follow whichever modes still carry the heat, so more scattering can raise them.", "The carriers' speed along a direction is only its part that way, and the figures that name no direction are of the mean.", "Branches are counted from the lowest at each wavevector.", "The phonons' mesh has 315 wavevectors, and a listed mode's share of the heat is that of all its equivalent wavevectors together. The modes nearest Γ also stand for the longer waves that the mesh misses, so their shares, and those of the lowest frequencies, depend on the mesh.", "Tunnelling between branches is in the conductivity, and is left out of the shares of the heat and of the medians.", "An element's sites are numbered in the order in which the structure lists them.", "Wavevectors q are in the reciprocal axes of the conventional cell."], "caution": "The crystal's structure or ground state is in some doubt; see the notes after the results.", "values": {"conductivity_W_per_m_K": 2.3, "conductivity_by_axis_W_per_m_K": {"a": 1.3, "b": 3.9, "c": 1.7}, "isotopically_pure_conductivity_W_per_m_K": 2.3, "conductivity_in_100_nm_grains_W_per_m_K": 1.9, "conductivity_by_axis_within_one_100_nm_grain_W_per_m_K": {"a": 1.1, "b": 3.3, "c": 1.4}, "frequency_below_which_heat_is_carried_in_100_nm_grains_cm-1": {"50%": 85, "90%": 230}, "percent_of_heat_by_the_lowest_three_branches_in_100_nm_grains": 34, "lattice_thermal_diffusivity_mm2_per_s": 1.3, "isochoric_heat_capacity_MJ_per_m3_K": 1.83, "heat_carriers": {"median_free_path_nm": 8.1, "median_speed_km_per_s": 2.7, "median_lifetime_ps": 3.1, "percent_of_heat_capacity_that_carries_half_the_heat": 1.5}, "heat_carriers_along_the_best_direction": {"median_speed_km_per_s": 2.1, "median_lifetime_ps": 2.7, "percent_of_heat_capacity_that_carries_half_the_heat": 1.7}, "heat_carriers_along_the_worst_direction": {"median_speed_km_per_s": 1.7, "median_lifetime_ps": 3.0, "percent_of_heat_capacity_that_carries_half_the_heat": 0.63}, "frequency_below_which_heat_is_carried_cm-1": {"50%": 69, "90%": 211}, "percent_of_heat_by_frequency_cm-1": {"0 to 50": 37, "50 to 100": 29, "100 to 150": 15, "150 to 200": 8, "200 to 250": 4, "250 to 300": 3, "over 300": 4}, "percent_of_heat_by_branch": {"1": 12, "2": 18, "3": 13, "4": 9, "5": 5, "6": 5, "7 to 60": 39}, "modes_that_carry_the_most_heat": [{"branch": 3, "at": "q = (0, 1/15, 0)", "equivalent_wavevectors": 2, "frequency_cm-1": 41, "speed_km_per_s": 6.6, "lifetime_ps": 14, "percent_of_heat": 3.3}, {"branch": 2, "at": "q = (0, 1/15, 0)", "equivalent_wavevectors": 2, "frequency_cm-1": 22, "speed_km_per_s": 3.6, "lifetime_ps": 45, "percent_of_heat": 3.1}, {"branch": 3, "at": "q = (1/7, 1/15, 0)", "equivalent_wavevectors": 4, "frequency_cm-1": 50, "speed_km_per_s": 5.9, "lifetime_ps": 8.2, "percent_of_heat": 2.8}, {"branch": 2, "at": "q = (1/7, 1/15, 1/3)", "equivalent_wavevectors": 8, "frequency_cm-1": 42, "speed_km_per_s": 3.5, "lifetime_ps": 10, "percent_of_heat": 2.5}, {"branch": 2, "at": "q = (0, 0, 1/3)", "equivalent_wavevectors": 2, "frequency_cm-1": 29, "speed_km_per_s": 3.5, "lifetime_ps": 25, "percent_of_heat": 2.4}, {"branch": 4, "at": "q = (0, 1/15, 1/3)", "equivalent_wavevectors": 4, "frequency_cm-1": 61, "speed_km_per_s": 5.7, "lifetime_ps": 6.2, "percent_of_heat": 2.4}, {"branch": 2, "at": "q = (1/7, 1/15, 0)", "equivalent_wavevectors": 4, "frequency_cm-1": 28, "speed_km_per_s": 3.2, "lifetime_ps": 18, "percent_of_heat": 1.7}, {"branch": 2, "at": "q = (1/7, 0, 1/3)", "equivalent_wavevectors": 4, "frequency_cm-1": 34, "speed_km_per_s": 3.3, "lifetime_ps": 13, "percent_of_heat": 1.6}], "heat_capacity_weighted_anharmonic_linewidth_percent_of_frequency": 2.5, "cubic_forces_at_classical_thermal_displacements_percent_of_harmonic": 16, "four_phonon_percent_of_heat_carrying_phonons_scattering": 9, "tunnelling_percent_of_conductivity": 14}, "structure": {"cell": {"a": 7.918, "b": 3.726, "c": 13.944}, "sites": [["Y", "4c", 0.1337, 0.25, 0.2024], ["Sc", "4c", 0.3067, 0.25, 0.9616], ["S", "4c", 0.0102, 0.25, 0.3909], ["S", "4c", 0.157, 0.25, 0.795], ["S", "4c", 0.3437, 0.25, 0.5552]], "relaxed_in": "r²SCAN", "starting_structure": "a calculated one from the Alexandria database"}, "ground_state": {"method": "r²SCAN", "program": "dft", "energy_above_hull_meV_per_atom": 59, "magnetic_order": "none"}, "notes_on_the_results": {"notes": ["The conductivity would be 11% higher without four-phonon scattering, and 4% lower in the relaxation-time approximation.", "Our own correction for the longest sound waves, which phono3py's mesh samples poorly, gives 11% of the conductivity.", "The grains' walls are taken to scatter every phonon. The conductivity in grains includes 0.32 W/(m K) of tunnelling, which was calculated again with the walls' scattering added to the modes' widths. The values by axis within one grain include tunnelling.", "Tunnelling isn't calculated again for the mean values without four-phonon scattering and with one isotope of each element, but is held at 0.32 W/(m K).", "By the fitted force constants, the lowest optical mode at Γ is 50 cm⁻¹, moving the atoms mostly along a, with 83% of its kinetic energy on Y and 14% on S; and the lowest mode of the waves that double the cell, at q = (1/2, 0, 1/2), is 25 cm⁻¹, with 43% of its kinetic energy on S (22% on S1 and 13% on S3), 41% on Sc and 16% on Y. Under 40 cm⁻¹ the fit can be off by tens of cm⁻¹, and can hide a weak instability. A mode can be low because its atoms are heavy, so these shares needn't show which atom is held most loosely.", "A separate calculation of its harmonic spectrum, by frozen waves, found no imaginary mode at its own wavevectors.", "The remaining notes are on the crystal's structure and ground state.", "Another structure of this formula, one from our own calculations in space group Cmcm, lies 50 meV per atom below the crystal.", "At its size, the gap in r²SCAN is typically 20 to 40% too narrow, by our tests, and can be under half the real one."]}, "run_times": {"this_property": ["Drawing of randomly displaced supercells: 2 s on 4 vCPUs (Intel Xeon).", "r²SCAN single point, 74 runs: from 7 s (100 atoms, 2 k-points) to 65 s (100 atoms, 4 k-points) on 16 vCPUs, summing to 27 min.", "r²SCAN DFPT permittivity and Born charges with their ground state (20 atoms, 96 k-points, further k-points of its own for the field's response): 91 s on 16 vCPUs (Intel Xeon).", "phono3py and FourPhonon, phonon Boltzmann transport with three-phonon scattering and randomly sampled four-phonon processes, after a fit of force constants to given forces (20 atoms, 315 three-phonon q-points): 3.7 min on 16 vCPUs (AMD EPYC).", "Together these used 8.5 vCPU-hours."]}}